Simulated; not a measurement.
{"formula": "Y3Al2", "space_group": "P4_2/mnm", "property": "plasma frequency and Fermi velocity", "method": {"name": "r²SCAN", "program": "The DFT code and BoltzTraP2 26.3.1", "known_error": "In our tests on 28 metals, its plasma frequencies missed the measured ones by 13% in the median and were mostly too high, most of all in the magnets Fe and FeSn, at 1.7 and 2.6 times the measured."}, "notes": ["BoltzTraP2 interpolated the bands from 468 irreducible k-points. The sums over the Fermi surface are at 300 K, without spin–orbit coupling, averaged over magnetic domains. The plasma frequency is Drude's, unscreened. All electrons are taken to have one mean free path λ, which isn't calculated. Correlations that make electrons heavier are left out.", "These are the figures of the magnetic order that is given, and can change much with that order.", "The remaining notes are on the crystal's structure and ground state.", "r²SCAN can give a metal moments that are too large, or that the real one lacks, and can choose the wrong order."], "values": {"plasma_frequency_eV": 1.1, "rms_fermi_velocity_1e5_m_per_s": 1.38, "resistivity_times_mean_free_path_1e-16_ohm_m2": 59.9, "lowest_plasma_frequency_eV": 1.06, "highest_plasma_frequency_eV": 1.12, "resistivity_times_mean_free_path_along_best_axis_1e-16_ohm_m2": 56.8, "resistivity_times_mean_free_path_along_worst_axis_1e-16_ohm_m2": 67.5}, "structure": {"cell": {"a": 8.253, "c": 7.651}, "sites": [["Y", "4d", 0, 0.5, 0.25], ["Y", "4f", 0.1524, 0.1524, 0], ["Y", "4g", 0.2985, 0.7015, 0], ["Al", "8j", 0.3819, 0.3819, 0.1965]], "relaxed_in": "r²SCAN", "starting_structure": "a calculated one from the Materials Project"}, "ground_state": {"method": "r²SCAN", "program": "dft", "energy_above_hull_meV_per_atom": 0, "magnetic_order": "antiferromagnetic"}, "notes_on_the_results": {"notes": ["The plasma frequency is 1.12 eV in the ab plane and 1.06 along c, with a root mean square of 1.10. On their own k-mesh, these sums have 0.64 states per eV and atom at the Fermi level.", "The resistivity times λ is 56.8 × 10⁻¹⁶ Ω m² in the ab plane and 67.5 along c, with a harmonic mean of 59.9."]}, "run_times": {"this_property": ["r²SCAN single point with band energies (20 atoms, 180 k-points, bands at 35 k-points, spin-polarised): 11 min on 4 vCPUs (Intel Xeon).", "r²SCAN single point with band energies, 6 runs (20 atoms, 180 k-points, spin-polarised): from 3.1 min (bands at 84 k-points) to 23 min (bands at 320 k-points) on 16 vCPUs (Intel Xeon), summing to 54 min.", "BoltzTraP2, band interpolation and Boltzmann transport, 4 runs (20 atoms, 24 bands): from 4 s (189 irreducible k-points) to 8 s (84 irreducible k-points) on 4 vCPUs, summing to 24 s.", "Together these used 15 vCPU-hours."]}}